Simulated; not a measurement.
{"series": "Ions by the loss of NH2 from MO(NH2)3, in the gas", "what_changes": "the central atom, M", "about": "These values are gathered from the members' own records, and the series may have further members that aren't given here. A pair of members is compared in the methods that have both. The methods disagree on it if two put it in opposite orders, each by more than any stated margin, and it's otherwise too close to tell if one is within that margin. Signs are counted likewise. A percentage is null where the mean size is within the margin. Agreement between methods doesn't show that they're right.", "quantities": [{"quantity": "the threshold at 0 K of dissociative attachment, with the electron on what is lost, in eV", "methods_and_checks": ["A threshold is the least energy that an electron has to bring for the parts at rest, with no barrier or resonance calculated, and a negative one means that the step gives out energy. Single points in PySCF, in a triple-zeta basis with diffuse functions (quadruple zeta for CCSD(T)), on ωB97X-D3(BJ) structures, with a shared spin–orbit shift and, unless the value is vertical, zero-point energy. A member may never have been made. Each ion has the lowest form that any start reached. Other isomers weren't searched for, and may lie lower. Thresholds of attachment aren't checked against measurements."], "members": [{"member": "e⁻ + VO(NH2)3 → VO(NH2)2 + NH2⁻", "ωB97M-V": 2.24, "PBE0-D3(BJ)": 2.43, "r²SCAN-D4": 2.68, "B2GP-PLYP-D3(BJ)": 2.81, "CCSD(T)": 2.59}, {"member": "e⁻ + NbO(NH2)3 → NbO(NH2)2 + NH2⁻", "note": "NbO(NH2)3 keeps 1 imaginary mode, of up to 79i cm⁻¹, which pushing the atoms that way didn't remove.", "ωB97M-V": 3.33, "PBE0-D3(BJ)": 3.39, "r²SCAN-D4": 3.36, "B2GP-PLYP-D3(BJ)": 3.4, "CCSD(T)": 3.3}, {"member": "e⁻ + TaO(NH2)3 → TaO(NH2)2 + NH2⁻", "ωB97M-V": 3.79, "PBE0-D3(BJ)": 3.82, "r²SCAN-D4": 3.77, "B2GP-PLYP-D3(BJ)": 3.83, "CCSD(T)": 3.69}], "agreement": {"margin": 0.05, "all methods": {"on_each_member's_sign": {"agree": 3, "disagree": 0}, "on_each_pair's_order": {"agree": 3, "disagree": 0}}, "PBE0-D3(BJ) against ωB97M-V": {"on_each_member's_sign": {"agree": 3, "disagree": 0}, "on_each_pair's_order": {"agree": 3, "disagree": 0}, "mean_difference": 0.0933, "mean_absolute_difference_as_percent_of_the_mean_size": 3.0, "mean_absolute_difference_in_changes_between_members_as_percent_of_their_mean_size": 10.3}, "r²SCAN-D4 against ωB97M-V": {"on_each_member's_sign": {"agree": 3, "disagree": 0}, "on_each_pair's_order": {"agree": 3, "disagree": 0}, "mean_difference": 0.15, "mean_absolute_difference_as_percent_of_the_mean_size": 5.2, "mean_absolute_difference_in_changes_between_members_as_percent_of_their_mean_size": 29.7}, "B2GP-PLYP-D3(BJ) against ωB97M-V": {"on_each_member's_sign": {"agree": 3, "disagree": 0}, "on_each_pair's_order": {"agree": 3, "disagree": 0}, "mean_difference": 0.227, "mean_absolute_difference_as_percent_of_the_mean_size": 7.3, "mean_absolute_difference_in_changes_between_members_as_percent_of_their_mean_size": 34.2}, "CCSD(T) against ωB97M-V": {"on_each_member's_sign": {"agree": 3, "disagree": 0}, "on_each_pair's_order": {"agree": 3, "disagree": 0}, "mean_difference": 0.0733, "mean_absolute_difference_as_percent_of_the_mean_size": 5.1, "mean_absolute_difference_in_changes_between_members_as_percent_of_their_mean_size": 29.0}}}, {"quantity": "the threshold at 0 K of dissociative ionisation, in eV", "methods_and_checks": ["A threshold is the least energy that an electron has to bring for the parts at rest, with no barrier or resonance calculated, and a negative one means that the step gives out energy. Single points in PySCF, in a triple-zeta basis with diffuse functions (quadruple zeta for CCSD(T)), on ωB97X-D3(BJ) structures, with a shared spin–orbit shift and, unless the value is vertical, zero-point energy. A member may never have been made. Each ion has the lowest form that any start reached. Other isomers weren't searched for, and may lie lower. The check that follows covers only the members that are marked as within it. On 16 measured thresholds of dissociative ionisation (of halomethanes, three hydrides and three carbonyls), ωB97M-V is off by a mean of 0.25 eV (2.1%), which passes the limit of 3% that was set beforehand, as do its trends."], "members": [{"member": "e⁻ + VO(NH2)3 → VO(NH2)2⁺ + NH2 + 2 e⁻", "ωB97M-V": 10.93, "PBE0-D3(BJ)": 10.88, "r²SCAN-D4": 10.85, "B2GP-PLYP-D3(BJ)": 10.73, "CCSD(T)": 10.94}, {"member": "e⁻ + NbO(NH2)3 → NbO(NH2)2⁺ + NH2 + 2 e⁻", "note": "NbO(NH2)3 keeps 1 imaginary mode, of up to 79i cm⁻¹, which pushing the atoms that way didn't remove.", "ωB97M-V": 11.04, "PBE0-D3(BJ)": 10.92, "r²SCAN-D4": 10.84, "B2GP-PLYP-D3(BJ)": 10.95, "CCSD(T)": 11.03}, {"member": "e⁻ + TaO(NH2)3 → TaO(NH2)2⁺ + NH2 + 2 e⁻", "ωB97M-V": 11.59, "PBE0-D3(BJ)": 11.42, "r²SCAN-D4": 11.37, "B2GP-PLYP-D3(BJ)": 11.48, "CCSD(T)": 11.51}], "agreement": {"margin": 0.05, "all methods": {"on_each_member's_sign": {"agree": 3, "disagree": 0}, "on_each_pair's_order": {"agree": 2, "disagree": 0, "too_close_to_tell": 1}}, "PBE0-D3(BJ) against ωB97M-V": {"on_each_member's_sign": {"agree": 3, "disagree": 0}, "on_each_pair's_order": {"agree": 2, "disagree": 0, "too_close_to_tell": 1}, "mean_difference": -0.113, "mean_absolute_difference_as_percent_of_the_mean_size": 1.0, "mean_absolute_difference_in_changes_between_members_as_percent_of_their_mean_size": 18.2}, "r²SCAN-D4 against ωB97M-V": {"on_each_member's_sign": {"agree": 3, "disagree": 0}, "on_each_pair's_order": {"agree": 2, "disagree": 0, "too_close_to_tell": 1}, "mean_difference": -0.167, "mean_absolute_difference_as_percent_of_the_mean_size": 1.5, "mean_absolute_difference_in_changes_between_members_as_percent_of_their_mean_size": 21.2}, "B2GP-PLYP-D3(BJ) against ωB97M-V": {"on_each_member's_sign": {"agree": 3, "disagree": 0}, "on_each_pair's_order": {"agree": 3, "disagree": 0}, "mean_difference": -0.133, "mean_absolute_difference_as_percent_of_the_mean_size": 1.2, "mean_absolute_difference_in_changes_between_members_as_percent_of_their_mean_size": 16.7}, "CCSD(T) against ωB97M-V": {"on_each_member's_sign": {"agree": 3, "disagree": 0}, "on_each_pair's_order": {"agree": 3, "disagree": 0}, "mean_difference": -0.0267, "mean_absolute_difference_as_percent_of_the_mean_size": 0.3, "mean_absolute_difference_in_changes_between_members_as_percent_of_their_mean_size": 13.6}}}, {"quantity": "the threshold at 0 K of dissociative attachment, with the electron on what remains, in eV", "methods_and_checks": ["A threshold is the least energy that an electron has to bring for the parts at rest, with no barrier or resonance calculated, and a negative one means that the step gives out energy. Single points in PySCF, in a triple-zeta basis with diffuse functions (quadruple zeta for CCSD(T)), on ωB97X-D3(BJ) structures, with a shared spin–orbit shift and, unless the value is vertical, zero-point energy. A member may never have been made. Each ion has the lowest form that any start reached. Other isomers weren't searched for, and may lie lower. Thresholds of attachment aren't checked against measurements."], "members": [{"member": "e⁻ + VO(NH2)3 → VO(NH2)2⁻ + NH2", "note": "ωB97M-V is 0.61 eV from CCSD(T) for this value, so the main value is unsure. CCSD(T) is unsure, since its triples move it by 1.09 eV for this value.", "ωB97M-V": 1.99, "PBE0-D3(BJ)": 2.15, "r²SCAN-D4": 2.63, "B2GP-PLYP-D3(BJ)": 2.91, "CCSD(T)": 2.6}, {"member": "e⁻ + NbO(NH2)3 → NbO(NH2)2⁻ + NH2", "note": "NbO(NH2)3 keeps 1 imaginary mode, of up to 79i cm⁻¹, which pushing the atoms that way didn't remove.", "ωB97M-V": 3.37, "PBE0-D3(BJ)": 3.44, "r²SCAN-D4": 3.44, "B2GP-PLYP-D3(BJ)": 3.41, "CCSD(T)": 3.27}, {"member": "e⁻ + TaO(NH2)3 → TaO(NH2)2⁻ + NH2", "ωB97M-V": 3.7, "PBE0-D3(BJ)": 3.7, "r²SCAN-D4": 3.71, "B2GP-PLYP-D3(BJ)": 3.66, "CCSD(T)": 3.5}], "agreement": {"margin": 0.05, "all methods": {"on_each_member's_sign": {"agree": 3, "disagree": 0}, "on_each_pair's_order": {"agree": 3, "disagree": 0}}, "PBE0-D3(BJ) against ωB97M-V": {"on_each_member's_sign": {"agree": 3, "disagree": 0}, "on_each_pair's_order": {"agree": 3, "disagree": 0}, "mean_difference": 0.0767, "mean_absolute_difference_as_percent_of_the_mean_size": 2.5, "mean_absolute_difference_in_changes_between_members_as_percent_of_their_mean_size": 9.4}, "r²SCAN-D4 against ωB97M-V": {"on_each_member's_sign": {"agree": 3, "disagree": 0}, "on_each_pair's_order": {"agree": 3, "disagree": 0}, "mean_difference": 0.24, "mean_absolute_difference_as_percent_of_the_mean_size": 7.9, "mean_absolute_difference_in_changes_between_members_as_percent_of_their_mean_size": 36.8}, "B2GP-PLYP-D3(BJ) against ωB97M-V": {"on_each_member's_sign": {"agree": 3, "disagree": 0}, "on_each_pair's_order": {"agree": 3, "disagree": 0}, "mean_difference": 0.307, "mean_absolute_difference_as_percent_of_the_mean_size": 11.0, "mean_absolute_difference_in_changes_between_members_as_percent_of_their_mean_size": 56.1}, "CCSD(T) against ωB97M-V": {"on_each_member's_sign": {"agree": 3, "disagree": 0}, "on_each_pair's_order": {"agree": 3, "disagree": 0}, "mean_difference": 0.103, "mean_absolute_difference_as_percent_of_the_mean_size": 10.0, "mean_absolute_difference_in_changes_between_members_as_percent_of_their_mean_size": 47.4}}}]}